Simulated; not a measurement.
{"formula": "LaPd4CuSb2", "space_group": "R-3m", "property": "orbital make-up of the electronic states", "method": {"name": "r²SCAN, with Löwdin's projections of the states", "program": "our DFT code", "known_error": "In our tests on 61 crystals, our DFT code and VASP agreed within 0.05 eV on a centre and 1 point on a share nine times in ten, but another choice of orbitals often changes a share by 10 to 60% of itself, and typically moves a centre by 0.1 eV, or by 0.3 for an early metal's d and 0.7 for a metal's p."}, "notes": ["Our DFT code projects the states on free atoms' orbitals, made orthogonal by Löwdin's method, and our own script averages over energy, so counts and shares are approximate.", "A shell's centre is the mean energy of the middle 80% of its filled states, over all its element's atoms, and its marks are the means around their 10% and 90% points. Its count includes its share of the bonds, so a formally empty shell has one too.", "Energies are from the Fermi level, and states are counted down to −12 eV, or −17 for La 5d, Sb 5s and Sb 5p. A shell may have gaps between its marks, so its centre is a mean and needn't be a level. Weight in a distant band can pull a mark far out, and the centre too.", "Densities of states are of both spins, and are converged to about 5%, except beside narrow peaks and in dips. Those at the Fermi level are averaged over about 0.1 eV, so beside a steep edge they take in its tail.", "The rest of the states lies in shells that aren't named, such as most elements' outer s, or in no orbital, as between the atoms. Most metals' empty p shells aren't projected on, so their neighbours' counts and shares take in part of that weight.", "The d shell of La is wide enough to take in part of the neighbours' states, so its weight in the filled states and at the Fermi level can be too high.", "The f shell of La is empty in the free atom, so its count is mixed in from other states, and its weight in the filled states and at the Fermi level depends much on the projection.", "These states are calculated without spin–orbit coupling, which would split Sb 5p."], "values": {"filled_shells": {"La 5d": {"electrons_per_atom": 2.0, "centre_eV": -2.2, "lower_mark_eV": -6.5, "upper_mark_eV": -0.3}, "La 4f": {"electrons_per_atom": 0.2, "centre_eV": -1.79, "lower_mark_eV": -4.5, "upper_mark_eV": -0.2}, "Pd 4d": {"electrons_per_atom": 9.4, "centre_eV": -3.2, "lower_mark_eV": -4.9, "upper_mark_eV": -1.4}, "Cu 3d": {"electrons_per_atom": 9.8, "centre_eV": -2.27, "lower_mark_eV": -3.9, "upper_mark_eV": -1.2}, "Sb 5s": {"electrons_per_atom": 1.5, "centre_eV": -10.17, "lower_mark_eV": -10.9, "upper_mark_eV": -4.5}, "Sb 5p": {"electrons_per_atom": 3.5, "centre_eV": -3.79, "lower_mark_eV": -5.9, "upper_mark_eV": -0.5}}, "states_at_the_fermi_level_per_eV_per_atom": 0.48, "mean_states_per_eV_per_atom_in_ranges_from_the_fermi_level": {"−1.5 to 0 eV": 0.75, "−0.3 to 0 eV": 0.54, "0 to 0.3 eV": 0.42, "0 to 1.5 eV": 0.35}, "shares_at_the_fermi_level_percent": {"Pd 4d": 33, "Sb 5p": 30, "La 5d": 17, "Cu 3d": 5, "La 4f": 2, "Sb 5s": 2, "the rest": 11}, "states_at_the_fermi_level_per_eV_per_atom_of_its_element": {"La 5d": 0.63, "La 4f": 0.089, "Pd 4d": 0.32, "Cu 3d": 0.18, "Sb 5s": 0.044, "Sb 5p": 0.57}}, "structure": {"cell": {"a": 4.468, "c": 26.694}, "sites": [["La", "3a", 0, 0, 0], ["Pd", "6c", 0, 0, 0.1393], ["Pd", "6c", 0, 0, 0.4048], ["Cu", "3b", 0, 0, 0.5], ["Sb", "6c", 0, 0, 0.242]], "relaxed_in": "r²SCAN", "starting_structure": "a calculated one from the Alexandria database"}, "ground_state": {"method": "r²SCAN", "program": "our DFT code", "energy_above_hull_meV_per_atom": 100, "magnetic_order": "none"}, "notes_on_the_results": {"notes": ["Within 1.5 eV of the Fermi level the density of states, per eV and atom and averaged over about 0.1 eV, is highest (1.09) at −1.25 eV. Within 1.5 eV of the Fermi level it is lowest (0.18) at +1.10 eV."]}, "run_times": {"this_property": ["Our DFT code, r²SCAN single point with density of states (8 atoms, 9×9×9 k-mesh, 17×17×17 k-mesh for the density of states): 44 s on 16 vCPUs (Intel Xeon)."]}}